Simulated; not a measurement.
{"title": "B(C₂H₅)₂* → BC₂H₅* + H* + C₂H₄(g), at the two atoms of one dimer (Ge–B(C₂H₅)₂ and Ge–H) on Ge(001)-2×1", "sort": "β-hydride elimination", "process": "epitaxy on Ge from the vapour, or its doping, pretreatment or contamination", "equation": "B(C₂H₅)₂* → BC₂H₅* + H* + C₂H₄(g)", "surface": "Ge(001)-2×1: rows of dimers, eight to a cell. It is clean but for the reacting site. The site is the two atoms of one dimer (Ge and Ge), of which the first bears B(C₂H₅)₂ and the second H. In the equation, * marks a group on the surface.", "series": [{"series": "β-hydride elimination, as the reaction changes (crystal: Ge; face: (001)-2×1; cover of the other sites: none; site: the two atoms of one dimer; other atom's group: H)", "what_changes": "the reaction", "here": "B(C₂H₅)₂* → BC₂H₅* + H* + C₂H₄(g), at the two atoms of one dimer (Ge–B(C₂H₅)₂ and Ge–H)"}, {"series": "β-hydride elimination, as the crystal changes (reaction: B(C₂H₅)₂* → BC₂H₅* + H* + C₂H₄(g); face: (001)-2×1; cover of the other sites: none; site: the two atoms of one dimer; other atom's group: H)", "what_changes": "the crystal", "here": "Ge, at the two atoms of one dimer (Ge–B(C₂H₅)₂ and Ge–H)"}], "method": {"slab": "The slab has 7 atomic layers, and was built at the bulk's r²SCAN+rVV10 lattice constants. Its lowest two layers are held, as is the underside's ending of H. The top's reconstruction and cover were chosen, and weren't tested against others. For this record DFT relaxed all but the 64 held atoms of the slab's 160 (BGe₁₁₂C₄H₄₃), in a periodic cell of 16.00 by 16.00 Å at 90° (2.56 nm²) that is 27.5 Å high.", "dft": "Plane-wave PAW DFT in our DFT code, with a cutoff of 510 eV (around which the plane waves fade out), the single k-point (0.25, 0.25), Gaussian smearing of 0.02 eV and a dipole correction. Each gas is one molecule in a box, at the same cutoff. Structures were converged on r²SCAN+rVV10's own forces, to 0.03 eV/Å unless a doubt says otherwise, by our optimiser, in which a learned potential only chooses the next point. Each energy is then a single point with a search for lower electronic states, magnetic ones included. The values in HSE06-D3(BJ), rev-vdW-DF2 and RPBE are such single points on r²SCAN+rVV10's structures, and not those methods' own minima or saddles. RPBE has no dispersion term, so can put a state that dispersion binds, as it does a large adsorbed molecule, far too high.", "search": "Paths were searched with the potential PET-MAD (PET-MAD-S 1.6, learned from r²SCAN without spin), with D3(BJ) added. From 6 choices of reacting atoms it relaxed 112 poses with the bonds half made, tried to climb from 16 of them to saddles, and drove the bonds from 10 other starts, and found 7 paths, repeats included. The choices were of these sorts: the group's β H atom goes to a surface Ge atom that is two bonds from its site; the group's β H atom goes to a surface Ge atom that is three or more bonds from its site. 3 of the lowest paths were then tried in DFT. The record gives one that runs downhill from the gas if there is one, and otherwise the lowest, preferring those without side reactions. Each saddle has a negative curvature in DFT, and was followed down on both sides. A lower path, or another reaction altogether, may exist.", "zero_point_terms": "They are harmonic, from the vibrations of 16 atoms at and around the reacting bonds, with all the others held. Each is for r²SCAN+rVV10's own states, and needn't suit a method whose value is between others. ", "warnings": "The optimiser's points go through the program's interface for dynamics, which can warn of a trajectory's energy whenever the search jumps to an unrelated structure. A real change of electronic state at a given structure shows against its single point, and is then listed as a doubt."}, "known_errors": ["Too few measurements were found to check this sort of step. Against 2 barriers to ethylene's leaving from ethyl groups on Si(001), with and without Ge, with zero-point terms added and the lowest of our mechanisms for each, r²SCAN+rVV10 was off by 0.06 eV on average (3% of their mean size), and too high in 1. On the same structures the error was 0.17 eV (9%) in HSE06-D3(BJ), 0.16 eV (8%) in rev-vdW-DF2, 0.59 eV (31%) in RPBE. Both references rest on desorption peaks with an assumed prefactor, and are uncertain by about 15%.", "In 94 random steps of this kind, a second search with two to four times the tries found a path more than 0.1 eV lower, or one with no barrier, in 6, where barriers averaged 1.0 eV. Six slower ones hadn't ended, and neither search can find a mechanism that wasn't among its routes.", "On our structures, mostly of non-metals, VASP's single points repeated 133 of r²SCAN+rVV10's barriers to 0.008 eV on average (1% of their mean size), and 159 reaction energies to 0.012 eV (1%). A finer k-mesh moved such values by under 0.01 eV on average (under 1%), and by 0.17 eV at most.", "Energies are electronic ones, extrapolated to no smearing, with no zero-point, thermal or entropy terms and no spin–orbit coupling. They hold for this slab and coverage, and the slab's size wasn't varied for this case."], "doubts": ["Some of these results are doubtful; see the notes after them."], "reacting_bonds": {"site_and_mechanism": "the group's β H atom goes to a surface Ge atom that is three or more bonds from its site", "bonds_to_form": ["H149–Ge10"], "bonds_to_break": ["C148–H149"], "bonds_free_to_break_or_stay": ["B146–C148", "B146–C147"]}, "outcome": "One saddle was found on the path. The path's largest rise is from the surface before the step to the products apart.", "values": [{"quantity": "barrier, for a part of the step", "definition": "The energy of the saddle less that of the surface before the step.", "eV": {"r²SCAN+rVV10": 1.54, "HSE06-D3(BJ)": 1.75, "rev-vdW-DF2": 1.78, "RPBE": 1.95}, "agreement": "The slab's 3 methods with dispersion span 0.24 eV, or 16% of r²SCAN+rVV10's value.", "zero_point_term_to_add_eV": {"r²SCAN+rVV10": -0.2}}, {"quantity": "reverse barrier, for a part of the step", "definition": "The energy of the saddle less that of the path's end.", "eV": {"r²SCAN+rVV10": 0.24, "HSE06-D3(BJ)": 0.25, "rev-vdW-DF2": 0.19, "RPBE": 0.28}, "agreement": "The slab's 3 methods with dispersion span 0.06 eV, or 25% of r²SCAN+rVV10's value.", "zero_point_term_to_add_eV": {"r²SCAN+rVV10": -0.04}}, {"quantity": "largest rise", "definition": "Each method's own largest rise from one state to a later one, between the reactants and the products, among the states that it calculated. In r²SCAN+rVV10 it's from the surface before the step to the products apart.", "eV": {"r²SCAN+rVV10": 2.42, "HSE06-D3(BJ)": 2.62, "rev-vdW-DF2": 2.3, "RPBE": 2.09}, "agreement": "The slab's 3 methods with dispersion span 0.32 eV, or 13% of r²SCAN+rVV10's value.", "zero_point_term_to_add_eV": {"r²SCAN+rVV10": -0.23}}, {"quantity": "reaction energy", "definition": "The energy of the products apart less that of the surface before the step. It's negative where the step releases energy. The surface after was relaxed from this path's end, and may not be in its lowest form.", "eV": {"r²SCAN+rVV10": 2.42, "HSE06-D3(BJ)": 2.62, "rev-vdW-DF2": 2.3, "RPBE": 2.09}, "agreement": "The slab's 3 methods with dispersion agree on the sign, and span 0.32 eV, or 13% of r²SCAN+rVV10's value. RPBE, without dispersion, has the same sign as r²SCAN+rVV10.", "zero_point_term_to_add_eV": {"r²SCAN+rVV10": -0.23}}, {"quantity": "reaction energy to the lowest product found", "definition": "The same equation's energy, to the lowest product of a separate search over sites and conformers, which was built by rule and relaxed by DFT. No path to that product was calculated. This case's series take this value. Its route or site, before it relaxed: the group's B atom bridges to a Ge atom of the next dimer along the row, and the β H atom takes that dimer's other atom. In it Ge15 is bonded to B146, Ge16, Ge27 and Ge31; Ge16 is bonded to H150, Ge28, Ge32 and Ge15; B146 is bonded to C154, Ge11, Ge15 and Ge27; H150 is bonded to Ge16.", "eV": {"r²SCAN+rVV10": 1.71, "HSE06-D3(BJ)": 1.9, "rev-vdW-DF2": 1.75, "RPBE": 1.59}, "agreement": "The slab's 3 methods with dispersion agree on the sign, and span 0.19 eV, or 11% of r²SCAN+rVV10's value. RPBE, without dispersion, has the same sign as r²SCAN+rVV10."}, {"quantity": "reaction energy before anything leaves", "definition": "The energy of the path's end less that of the surface before the step.", "eV": null, "withheld_because": ["At the path's end what is to leave hasn't yet parted from its centre, so that state isn't the product."]}, {"quantity": "desorption energy of what leaves", "definition": "The energy of the products apart less that of the path's end. It includes the surface's relaxation afterwards, and no barrier to it was searched for.", "eV": null, "withheld_because": ["At the path's end what is to leave hasn't yet parted from its centre, so that state isn't the product."]}], "notes": ["No rate is given, since the barrier or the vibrations that were calculated don't support one."], "states": {"about": "All of these are r²SCAN+rVV10's, unless a key names another method. An atom's number is its place in the cell, and a bonded neighbour is any atom within about 1.3 times the sum of the covalent radii, which at a saddle can be a mere contact. Energies count from the surface before the step, with any arriving gas far away. An imaginary wavenumber is from DFT's curvature along a direction that the optimiser's model gave, so its size is a lower limit. Stiff vibrations are the harmonic ones above 1300 cm⁻¹, of the atoms around the reacting bonds alone. Bader's charges are left out where their basins were doubtful, and on a slab with covalent bonds between like atoms, where their signs can mislead. Löwdin's are on another scale, and are too positive by the electrons that their orbitals miss, as their mean shows. Atoms' moments are Hirshfeld's. A slab's gap and edges are those of the whole thin slab at its k-points, surface states and underside included, so they aren't the material's own. Those points omit Γ, so they can overstate even the slab's gap, and serve only to compare states. Where a molecule has no bound empty level, its LUMO is a state of its box. The dipole is the whole cell's, and is positive where its positive end is on top.", "in_order": [{"state": "the surface before the step", "is": "a minimum", "energy_eV": 0.0, "lengths_Å": {"H149–Ge10": 7.14, "C148–H149": 1.09, "B146–C148": 2.5, "B146–C147": 1.56}, "bonded_neighbours_Å": {"Ge10": "Ge22 2.44, Ge26 2.44, Ge9 2.53", "B146": "C154 1.56, C147 1.56, Ge11 2.07", "C147": "H152 1.10, H153 1.10, C148 1.55, B146 1.56", "C148": "H149 1.09, H151 1.09, H150 1.09, C147 1.55", "H149": "C148 1.09"}, "loewdin_charges_e": {"Ge10": 0.19, "B146": 0.22, "C147": -0.41, "C148": -0.42, "H149": 0.21, "mean of all atoms": 0.03}, "gap_eV": {"r²SCAN+rVV10": 0.74, "HSE06-D3(BJ)": 1.1}, "band_edges_from_the_vacuum_eV": {"r²SCAN+rVV10": {"highest_filled": -4.93, "lowest_empty": -4.19}, "HSE06-D3(BJ)": {"highest_filled": -5.04, "lowest_empty": -3.95}}, "dipole_e_Å": 0.2}, {"state": "the path's start", "is": "a minimum", "energy_eV": -0.01, "lengths_Å": {"H149–Ge10": 2.99, "C148–H149": 1.09, "B146–C148": 2.49, "B146–C147": 1.56}}, {"state": "the saddle", "is": "a saddle", "energy_eV": 1.54, "lengths_Å": {"H149–Ge10": 1.62, "C148–H149": 1.72, "B146–C148": 2.09, "B146–C147": 1.58}, "angles_deg": {"C148–H149–Ge10": 134}, "imaginary_wavenumber_per_cm": 847, "bonded_neighbours_Å": {"Ge10": "H149 1.62, Ge22 2.46, Ge26 2.46, Ge9 2.52", "B146": "C154 1.57, C147 1.58, Ge11 2.08", "C147": "H152 1.09, H153 1.09, C148 1.48, B146 1.58", "C148": "H150 1.08, H151 1.08, C147 1.48", "H149": "Ge10 1.62"}, "loewdin_charges_e": {"Ge10": 0.09, "B146": 0.12, "C147": -0.37, "C148": -0.26, "H149": 0.02, "mean of all atoms": 0.03}, "moments_muB": {"cell": -2.0, "Ge9": -0.54, "C148": -0.34, "Ge10": -0.18, "B146": -0.16}, "gap_eV": {"r²SCAN+rVV10": 0.63, "HSE06-D3(BJ)": 0.95}, "dipole_e_Å": 0.21}, {"state": "the path's end", "is": "a minimum", "energy_eV": 1.3, "lengths_Å": {"H149–Ge10": 1.54, "C148–H149": 2.75, "B146–C148": 1.82, "B146–C147": 1.66}, "bonded_neighbours_Å": {"Ge10": "H149 1.54, Ge26 2.46, Ge22 2.46, Ge9 2.51", "B146": "C154 1.57, C147 1.66, C148 1.82, Ge11 2.06", "C147": "H152 1.09, H153 1.09, C148 1.43, B146 1.66", "C148": "H150 1.08, H151 1.08, C147 1.43, B146 1.82", "H149": "Ge10 1.54"}, "loewdin_charges_e": {"Ge10": 0.07, "B146": 0.06, "C147": -0.32, "C148": -0.23, "H149": -0.03, "mean of all atoms": 0.03}, "moments_muB": {"cell": 0.0, "Ge9": -0.52, "C148": 0.32, "B146": 0.27, "C147": 0.14}, "gap_eV": {"r²SCAN+rVV10": 0.61, "HSE06-D3(BJ)": 0.95}, "dipole_e_Å": 0.2}, {"state": "the surface after the step", "is": "a minimum", "lengths_Å": {"H149–Ge10": 1.55}, "stiff_vibrations_per_cm": [1404, 1997, 2928, 3035], "bonded_neighbours_Å": {"Ge10": "H149 1.55, Ge26 2.46, Ge22 2.47, Ge9 2.59", "B146": "C154 1.54, Ge11 1.96, Ge23 2.12", "H149": "Ge10 1.55"}, "loewdin_charges_e": {"Ge10": 0.05, "B146": -0.02, "H149": -0.05, "mean of all atoms": 0.03}, "gap_eV": {"r²SCAN+rVV10": 0.61, "HSE06-D3(BJ)": 0.93}, "band_edges_from_the_vacuum_eV": {"r²SCAN+rVV10": {"highest_filled": -4.97, "lowest_empty": -4.36}, "HSE06-D3(BJ)": {"highest_filled": -5.06, "lowest_empty": -4.13}}, "dipole_e_Å": 0.05, "other_bonds_since_the_reactants": "Ge23–B146 formed"}, {"state": "the leaving gas", "is": "a molecule of C₂H₄", "stiff_vibrations_per_cm": [1383, 1471, 1684, 3121, 3139, 3196, 3226], "bonded_neighbours_Å": {"C147": "H153 1.08, H152 1.08, C148 1.32", "C148": "H151 1.08, H150 1.08, C147 1.32"}, "loewdin_charges_e": {"C147": -0.29, "C148": -0.29, "mean of all atoms": 0.04}, "homo_lumo_gap_eV": {"r²SCAN+rVV10": 6.24, "HSE06-D3(BJ)": 7.1}}]}, "structures": {"about": "Positions in Å of the reacting groups and the atoms that hold them, with the vacuum along +z. The slab is periodic in its plane, so two bonded atoms may be printed a cell apart. The minima and saddles are r²SCAN+rVV10's.", "the path's start": "Ge9 0.63 8.00 15.74; Ge10 3.01 8.00 14.90; Ge11 8.81 8.02 15.41; Ge22 3.90 5.87 14.10; Ge26 3.92 10.13 14.13; B146 7.85 8.05 17.25; C147 6.40 8.61 17.33; C148 5.45 7.39 17.46; H149 4.41 7.71 17.53; H150 5.54 6.73 16.60; H151 5.68 6.81 18.35; H152 6.28 9.24 18.23; H153 6.09 9.22 16.47; C154 8.58 7.46 18.50", "the saddle": "Ge9 0.82 8.00 15.37; Ge10 3.34 8.00 15.27; Ge11 8.80 8.02 15.45; Ge22 3.89 5.90 14.09; Ge26 3.91 10.10 14.12; B146 7.85 8.12 17.30; C147 6.48 8.90 17.33; C148 5.84 7.60 17.01; H149 4.19 7.91 16.65; H150 5.97 7.17 16.03; H151 5.64 6.89 17.81; H152 6.19 9.28 18.31; H153 6.33 9.65 16.55; C154 8.49 7.43 18.55", "the path's end": "Ge9 0.80 8.00 15.32; Ge10 3.31 8.00 15.29; Ge11 8.84 8.01 15.44; Ge22 3.90 5.91 14.14; Ge26 3.90 10.10 14.13; B146 8.04 8.02 17.33; C147 6.59 8.80 17.55; C148 6.33 7.41 17.34; H149 3.71 8.01 16.78; H150 6.03 7.03 16.36; H151 6.23 6.72 18.17; H152 6.50 9.19 18.55; H153 6.32 9.49 16.75; C154 8.91 7.59 18.57"}, "notes_on_the_results": {"doubts": ["B146–C147 is still whole at the path's end. No saddle was sought for its breaking, so the saddles given are those of other parts of the step.", "The total spin changes between the path's start and the saddle. The crossing between the spin states wasn't calculated, and may lie higher or slow the step.", "The total spin changes between the saddle and the path's end. The crossing between the spin states wasn't calculated, and may lie higher or slow the step.", "This path's product lies 0.7 eV above the lowest that was found in r²SCAN+rVV10, so the rise to it is this path's alone, and the step's may be far lower.", "The program warned of the electronic state or energy of the saddle (unconfirmed state)."]}, "run_times": ["relaxations with the learned potential PET-MAD and D3(BJ) (160 atoms): 104 s on 8 vCPUs (AMD EPYC).", "r²SCAN+rVV10 relaxation in our DFT code, with the learned potential PET-MAD choosing the steps, 9 runs (154 to 160 atoms): 175 to 2,842 s each on 16 vCPUs (AMD EPYC, Intel Xeon).", "r²SCAN+rVV10 single point in our DFT code, with a search for lower electronic states, 15 runs (154 to 160 atoms): 263 to 3,005 s each on 16 vCPUs (AMD EPYC, AMD EPYC 9755, Intel Xeon).", "search for the step's paths with the learned potential PET-MAD and D3(BJ) (160 atoms): 3,791 s on 16 vCPUs (AMD EPYC).", "r²SCAN+rVV10 search for saddles and their ends in our DFT code, with the learned potential PET-MAD choosing the steps, 2 runs (160 atoms): 5,108 to 12,022 s each on 16 vCPUs (AMD EPYC, Intel Xeon).", "search for the lowest product with the learned potential PET-MAD and D3(BJ) (160 atoms): 373 s on 16 vCPUs (Intel Xeon).", "r²SCAN+rVV10 relaxation of a molecule in our DFT code, with the learned potential PET-MAD choosing the steps (6 atoms): 33 s on 8 vCPUs (Intel Xeon).", "r²SCAN+rVV10 single point of a molecule in our DFT code, with a search for lower electronic states (6 atoms): 24 s on 8 vCPUs (AMD EPYC).", "rev-vdW-DF2 single point in our DFT code, with a search for lower electronic states, 2 runs (154 to 160 atoms): 181 to 476 s each on 16 vCPUs (AMD EPYC, AMD EPYC 9755).", "RPBE single point in our DFT code, with a search for lower electronic states, 2 runs (154 to 160 atoms): 284 to 470 s each on 16 vCPUs (AMD EPYC, AMD EPYC 9755).", "HSE06-D3(BJ) single point in our DFT code, with a search for lower electronic states, 2 runs (154 to 160 atoms): 45 to 53 s each on one H100.", "rev-vdW-DF2 single point of a molecule in our DFT code, with a search for lower electronic states (6 atoms): 10 s on 8 vCPUs (AMD EPYC).", "RPBE single point of a molecule in our DFT code, with a search for lower electronic states (6 atoms): 5 s on 8 vCPUs (AMD EPYC).", "HSE06-D3(BJ) single point of a molecule in our DFT code, with a search for lower electronic states (6 atoms): 11 s on 8 vCPUs (AMD EPYC).", "rev-vdW-DF2 single points on 3 structures in our DFT code, with a search for lower electronic states (160 atoms): 1,302 s on 16 vCPUs (AMD EPYC).", "RPBE single points on 3 structures in our DFT code, with a search for lower electronic states (160 atoms): 1,627 s on 16 vCPUs (AMD EPYC).", "HSE06-D3(BJ) single points on 3 structures in our DFT code, with a search for lower electronic states (160 atoms): 155 s on one H100.", "r²SCAN+rVV10 force constants by finite differences in our DFT code, 4 runs (154 to 160 atoms): 1,945 to 15,626 s each on 16 vCPUs (AMD EPYC).", "r²SCAN+rVV10 force constants by finite differences in our DFT code (6 atoms): 57 s on 8 vCPUs (AMD EPYC)."]}